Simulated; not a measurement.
{"formula": "Mg4MnN4", "space_group": "P-1", "property": "magnetocrystalline anisotropy and orbital moments", "method": {"name": "r²SCAN with spin–orbit coupling, in the projected form, by second variation", "program": "dft", "known_error": "Our tests hardly cover such a crystal, and so don't give its error. r²SCAN has no unique form for spins that can tilt. On 60 random magnets with small cells, in the DFT code but with older PAW data and coarser k-meshes, the spin–orbit part in its multicollinear form, which we trust less, differed from the projected form's by a median of 21%, and had the other sign for 6. In the projected form, second variation came within 10% of self-consistent runs for 56 of the 58 of those that had both."}, "notes": ["These values belong to the calculated collinear order, which may well not be the real one, and another order would have others.", "The anisotropy is for 0 K, and includes the dipolar energy. We haven't tested the orbital moments against measurements.", "An element's sites are numbered as they come in the structure.", "The remaining notes are on the crystal's structure and ground state.", "r²SCAN can choose the wrong magnetic order, or give one to a crystal that really has none."], "caution": "Some of these results are doubtful; see the notes after them.", "structure": {"cell": {"a": 5.278, "b": 5.355, "c": 8.112, "alpha": 73.09, "beta": 83.66, "gamma": 69.48}, "sites": [["Mg", "2i", 0.2159, 0.3405, 0.294], ["Mg", "2i", 0.2424, 0.5558, 0.9199], ["Mg", "2i", 0.2402, 0.9784, 0.0847], ["Mg", "2i", 0.2529, 0.752, 0.4947], ["Mn", "2i", 0.233, 0.1047, 0.7287], ["N", "2i", 0.0149, 0.2997, 0.879], ["N", "2i", 0.016, 0.9106, 0.6983], ["N", "2i", 0.3243, 0.327, 0.5333], ["N", "2i", 0.4906, 0.8051, 0.8892]], "relaxed_in": "r²SCAN", "starting_structure": "a calculated one from the Materials Project"}, "values": {"anisotropy_constant_MJ_per_m3": 0.33, "anisotropy_energy_meV_per_magnetic_atom": 0.21, "easy_axis": "[1 −0.35 0.02]", "hard_axis": "[−0.05 1 0.47]", "direction_is_clear_of_the_known_error": null, "orbital_moments_μB": {"spins along [1 −0.35 0.02]": {"Mn": -0.021, "N1": 0.003, "N3": -0.004}, "spins along [0.05 1 −0.80]": {"Mn": -0.014, "N1": 0.004, "N3": 0.002}}}, "ground_state": {"method": "r²SCAN", "program": "dft", "energy_above_hull_meV_per_atom": 126, "magnetic_order": "antiferromagnetic"}, "notes_on_the_results": {"notes": ["In the calculated order, spins are opposed in all of the Mn–Mn pairs at 4.57 Å and in all at 4.83 Å. The real crystal's pattern can be another.", "These values may be far off, even in sign, since it is an insulator whose Mn has 3 of one spin's d orbitals, and none of the other's, over 80% full, but doesn't lie in an octahedron of anions.", "Spin–orbit coupling is added to the collinear state by second variation. In r²SCAN the spin moments within atomic spheres are Mn ±2.24 μB. Without spin–orbit coupling, and on a rough k-mesh, the gap is about 0.5 eV.", "The easiest direction comes out as [1 −0.35 0.02]. Spins along [0.05 1 −0.80] cost 0.210 meV per magnetic atom more, and along [−0.05 1 0.47], the hardest, 0.298. The barrier between the first two is K = 0.328 MJ/m³, to within about 0.011 from the k-points and their smearing. In our tests on insulators semilocal functionals have missed by as much as this K, so which direction is easiest is in some doubt.", "In meV per magnetic atom, the energy along [0.05 1 −0.80] less that along [1 −0.35 0.02] is made of +0.201 from spin–orbit coupling in second variation and +0.010 from the dipolar fields between the atoms (without a sample's shape). Half the change in each element's spin–orbit energy is Mg +0.001, Mn +0.212, N −0.011. That splits what two elements cause together equally between them, and would add up to the first part if second order were exact.", "Orbital moments are means over a site's atoms, projected on orthogonalised (Löwdin) atomic orbitals, in second variation, and positive where parallel to the atom's spin.", "The dipolar part is summed over the spin density of the run without spin–orbit coupling. It leaves out each atom's field on itself, taking an atom to be all the points that lie nearest to it. With touching spheres as the atoms, it would be +0.017 meV per magnetic atom, in place of +0.010.", "In its projected form, r²SCAN sees the spin density only along the direction that is being tested, so a tilt of the spins away from that direction has no exchange field.", "The finest k-mesh has 600 points, with a smearing of 0.05 eV. The directions are compared by their free energies at that smearing. The PAW data and the cutoff, of 561 eV, are the defaults of the DFT code.", "The remaining notes are on the crystal's structure and ground state.", "Without a U, the gap in r²SCAN of a compound with moments on an open d shell can be several times too narrow."]}, "run_times": {"this_property": ["r²SCAN single point (18 atoms, 75 k-points, spin-polarised): 1.9 min on 4 vCPUs (Intel Xeon).", "NumPy and SciPy, dipolar sum over the spin density: 30 s on 4 vCPUs (Intel Xeon).", "r²SCAN single point with force-theorem magnetic anisotropy, continued from the converged state (18 atoms, 75 k-points, 600-point k-mesh for the non-self-consistent bands, spin-polarised): 23 min on 4 vCPUs (Intel Xeon).", "Together these used 1.7 vCPU-hours."]}}